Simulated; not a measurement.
{"formula": "LaNiC2", "space_group": "Amm2", "property": "orbital make-up of the electronic states", "method": {"name": "r²SCAN, with Löwdin's projections of the states", "program": "our DFT code", "known_error": "In our tests on 61 crystals, our DFT code and VASP agreed within 0.05 eV on a centre and 1 point on a share nine times in ten, but another choice of orbitals often changes a share by 10 to 60% of itself, and typically moves a centre by 0.1 eV, or by 0.3 for an early metal's d and 0.7 for a metal's p."}, "notes": ["Our DFT code projects the states on free atoms' orbitals, made orthogonal by Löwdin's method, and our own script averages over energy, so counts and shares are approximate.", "A shell's centre is the mean energy of the middle 80% of its filled states, over all its element's atoms, and its marks are the means around their 10% and 90% points. Its count includes its share of the bonds, so a formally empty shell has one too.", "Energies are from the Fermi level, and states are counted down to −12 eV, or −17 for La 5d and C 2p. A shell may have gaps between its marks, so its centre is a mean and needn't be a level. Weight in a distant band can pull a mark far out, and the centre too.", "Densities of states are of both spins, and are converged to about 5%, except beside narrow peaks and in dips. Those at the Fermi level are averaged over about 0.1 eV, so beside a steep edge they take in its tail.", "The rest of the states lies in shells that aren't named, such as most elements' outer s, or in no orbital, as between the atoms. Most metals' empty p shells aren't projected on, so their neighbours' counts and shares take in part of that weight.", "The d shell of La is wide enough to take in part of the neighbours' states, so its weight in the filled states and at the Fermi level can be too high.", "The f shell of La is empty in the free atom, so its count is mixed in from other states, and its weight in the filled states and at the Fermi level depends much on the projection."], "values": {"filled_shells": {"La 5d": {"electrons_per_atom": 2.0, "centre_eV": -3.39, "lower_mark_eV": -9.0, "upper_mark_eV": -0.2}, "La 4f": {"electrons_per_atom": 0.2, "centre_eV": -2.77, "lower_mark_eV": -6.5, "upper_mark_eV": -0.4}, "Ni 3d": {"electrons_per_atom": 8.6, "centre_eV": -2.64, "lower_mark_eV": -4.9, "upper_mark_eV": -1.5}, "C 2p": {"electrons_per_atom": 3.2, "centre_eV": -5.2, "lower_mark_eV": -9.9, "upper_mark_eV": -1.9}}, "states_at_the_fermi_level_per_eV_per_atom": 0.51, "mean_states_per_eV_per_atom_in_ranges_from_the_fermi_level": {"−1.5 to 0 eV": 0.33, "−0.3 to 0 eV": 0.46, "0 to 0.3 eV": 0.46, "0 to 1.5 eV": 0.45}, "shares_at_the_fermi_level_percent": {"La 5d": 46, "C 2p": 22, "Ni 3d": 19, "La 4f": 4, "the rest": 9}, "states_at_the_fermi_level_per_eV_per_atom_of_its_element": {"La 5d": 0.92, "La 4f": 0.086, "Ni 3d": 0.39, "C 2p": 0.22}}, "structure": {"cell": {"a": 4.012, "b": 4.535, "c": 6.115}, "sites": [["La", "2a", 0, 0, 0], ["Ni", "2b", 0.5, 0, 0.3889], ["C", "4e", 0.5, 0.1495, 0.6986]], "relaxed_in": "r²SCAN", "starting_structure": "a calculated one from the Materials Project"}, "ground_state": {"method": "r²SCAN", "program": "our DFT code", "energy_above_hull_meV_per_atom": 0, "magnetic_order": "none"}, "notes_on_the_results": {"notes": ["Within 1.5 eV of the Fermi level the density of states, per eV and atom and averaged over about 0.1 eV, is highest (0.74) at −1.45 eV. Within 1.5 eV of the Fermi level it is lowest (0.046) at −0.85 eV."]}, "run_times": {"this_property": ["Our DFT code, r²SCAN single point with density of states (4 atoms, 900 k-points, 5,184-point k-mesh for the density of states): 67 s on 4 vCPUs (Intel Xeon)."]}}